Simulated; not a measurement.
{"formula": "BAsO4", "space_group": "I-4", "property": "orbital make-up of the electronic states", "method": {"name": "r²SCAN, with Löwdin's projections of the states", "program": "our DFT code", "known_error": "In our tests on 61 crystals, our DFT code and VASP agreed within 0.05 eV on a centre and 1 point on a share nine times in ten, but another choice of orbitals often changes a share by 10 to 60% of itself, and typically moves a centre by 0.1 eV, or by 0.3 for an early metal's d and 0.7 for a metal's p."}, "notes": ["Our DFT code projects the states on free atoms' orbitals, made orthogonal by Löwdin's method, and our own script averages over energy, so counts and shares are approximate.", "A shell's centre is the mean energy of the middle 80% of its filled states, over all its element's atoms, and its marks are the means around their 10% and 90% points. Its count includes its share of the bonds, so a formally empty shell has one too.", "What a shell has below the lowest energy that is counted, as in the 2s bands of N, O and F, is left out, so its count can be short.", "Energies are from the valence-band top, and states are counted down to −12 eV, or −17 for As 4s. A shell may have gaps between its marks, so its centre is a mean and needn't be a level. Weight in a distant band can pull a mark far out, and the centre too.", "The shares of the highest filled and the lowest empty state are means over any states that are degenerate with them. Those within 0.3 eV can differ, since a flatter band nearby can outweigh that state.", "The rest of the states lies in shells that aren't named, such as most elements' outer s, or in no orbital, as between the atoms.", "The remaining notes are on the crystal's structure and ground state.", "The gap in r²SCAN is typically 20 to 30% too narrow, by our tests."], "values": {"filled_shells": {"B 2p": {"electrons_per_atom": 1.0, "centre_eV": -5.4, "lower_mark_eV": -8.5, "upper_mark_eV": -2.4}, "As 4s": {"electrons_per_atom": 0.6, "centre_eV": -9.33, "lower_mark_eV": -10.2, "upper_mark_eV": -4.8}, "As 4p": {"electrons_per_atom": 1.2, "centre_eV": -5.06, "lower_mark_eV": -7.2, "upper_mark_eV": -1.8}, "O 2p": {"electrons_per_atom": 4.9, "centre_eV": -2.42, "lower_mark_eV": -7.1, "upper_mark_eV": -0.2}}, "shares_within_0.3_eV_of_the_valence_band_top_percent": {"O 2p": 97, "the rest": 2}, "shares_within_0.3_eV_of_the_conduction_band_bottom_percent": {"As 4s": 38, "O 2p": 29, "B 2p": 1, "As 4p": 1, "the rest": 31}, "shares_of_the_highest_filled_state_percent": {"O 2p": 97, "the rest": 2}, "shares_of_the_lowest_empty_state_percent": {"As 4s": 39, "O 2p": 27, "the rest": 34}}, "structure": {"cell": {"a": 4.486, "c": 6.813}, "sites": [["B", "2a", 0, 0, 0], ["As", "2c", 0, 0.5, 0.25], ["O", "8g", 0.1579, 0.2246, 0.1175]], "relaxed_in": "r²SCAN", "starting_structure": "a measured one from the Crystallography Open Database"}, "ground_state": {"method": "r²SCAN", "program": "our DFT code", "energy_above_hull_meV_per_atom": 0, "magnetic_order": "none"}, "notes_on_the_results": {"notes": ["The remaining notes are on the crystal's structure and ground state.", "An estimate puts this formula's other structure higher. It rests on a stored DFT result in our DFT code's r²SCAN+rVV10, shifted by a fit to the scale of our DFT code's r²SCAN. Only the shift depends on a structure that a learned potential relaxed."]}, "run_times": {"this_property": ["Our DFT code, r²SCAN single point with density of states (6 atoms, 8×8×8 k-mesh, 16×16×16 k-mesh for the density of states): 13 s on 16 vCPUs (Intel Xeon)."]}}